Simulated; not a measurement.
{"formula": "CuAsO4", "space_group": "C2/m", "property": "point defect", "of": {"defect": "W on As's site"}, "method": {"name": "r²SCAN+rVV10 supercell at one k-point, searched from several starting structures in PBEsol, relaxed in VASP, given its energies by single points in our DFT code, corrected for its size, and set against HSE06's band edges", "program": "VASP 6.6.1 for the supercells' structures, with our DFT code for their energies, our DFT code for the band edges and the permittivity, our DFT code for the search for higher spins, and pydefect 0.10.1 for the correction", "known_error": "Twenty donors' levels were 0.15 eV from measured ones on average, but the seven deeper than 0.1 eV were 0.4 off and the worst 1.4; formation energies were 0.5 eV off for Schottky and Frenkel pairs, nearly all in halides, and a like calculation of neutral oxygen vacancies was 0.8 eV off. All those tests but the oxygen vacancies' had VASP's energies for the supercells, and not our DFT code's. For those energies the cells weren't relaxed again in our DFT code, which would usually change the energies only slightly. A capture's relaxation and emission peak are more sensitive to that."}, "notes": ["Charges from +1 to −1 were calculated, in a supercell of 72 atoms whose images lie 9.6 Å apart. There, at one mean-value k-point, away from Γ, VASP relaxed twelve defect structures with PBEsol, and then, with r²SCAN+rVV10, the best at each charge that the defect held. A relaxation stops, often at its first step in the second functional, once it is predicted to gain under 4 meV more in the first or 8 meV in the second, and that gain is counted. One that runs out of steps may have up to 50 meV left. The size correction (after Kumagai and Oba) uses a static permittivity of 4.5 to 18.0 by axis.", "Only the nearest neighbours are listed, so longer bonds may be left out.", "Spin–orbit coupling is left out, though it is strong in the 5d shell of W, so any level or spin that involves that shell is less sure.", "The remaining notes are on the crystal's structure and ground state.", "In our tests on oxides and fluorides of Cu or Ag that is beyond divalent, the gap in r²SCAN+rVV10 was typically 45 to 65% narrower than HSE06's, which may itself be too wide."], "caution": "Some of these results are doubtful; see the notes after them.", "values": {"host_band_gap_eV": 2.15, "stable_charges": null, "transition_levels": [{"charges": "+1/0", "above_valence_band_eV": 1.37, "below_conduction_band_eV": 0.77}], "formation_energy_with_fermi_level_at_valence_band_top_eV": {"+1": -0.04, "0": 1.33}, "formation_energy_with_fermi_level_in_mid_gap_eV": 1.03, "growth_for_these_energies": {"chemical_potentials_from_elements_at_0_K_eV": {"W": -9.33, "As": -4.64}, "in_equilibrium_with": ["the phases into which the crystal would decompose, in its place", "solid CuAs₂O₆ from Alexandria", "solid Cu₃(AsO₄)₂ from the Materials Project", "solid WO₃ from the Materials Project"]}, "unpaired_electrons": {"+1": 0, "0": 1}, "capture_of_a_carrier": {"charge_before": 0, "captures": "hole", "zero_phonon_line_eV": 1.37, "relaxation_energy_eV": 0.18, "mean_phonon_energy_meV": 66, "huang_rhys_factor": null, "classical_barrier_to_nonradiative_capture_eV": null, "emission_peak_if_radiative_eV": 1.19, "emission_width_at_300_K_eV": 0.28}}, "structure": {"cell": {"a": 9.242, "b": 2.711, "c": 5.917, "beta": 122.2}, "sites": [["Cu", "2a", 0, 0, 0], ["As", "2d", 0, 0.5, 0.5], ["O", "4i", 0.1514, 0, 0.586], ["O", "4i", 0.4394, 0, 0.1384]], "relaxed_in": "r²SCAN+rVV10", "starting_structure": "a calculated one from the Alexandria database"}, "ground_state": {"method": "r²SCAN+rVV10", "program": "our DFT code", "energy_above_hull_meV_per_atom": 95, "magnetic_order": "none"}, "notes_on_the_results": {"notes": ["Aligned by the mean electrostatic potential, HSE06's valence-band top lies 0.98 eV below r²SCAN+rVV10's, and its conduction-band bottom 0.45 eV above r²SCAN+rVV10's, whose gap is 0.72 eV with the supercell's settings. Unless it is said below, a deep level stays put while those edges move, so its depth changes by that edge's shift.", "The formation energies and levels are from single points in our DFT code with r²SCAN+rVV10, at the same k-point, on the structures that VASP relaxed: the perfect cell's and the defect's at charges of +1, 0 and −1. The elements' energies are our DFT code's too, as the chemical potentials are. The structures, the spins, the orbitals that decide which states count and the relaxation that follows a capture are VASP's. So are r²SCAN's own gap and band edges above.", "It isn't known whether the defect can turn negative.", "At a charge of +1, it has 6 O at 1.83 to 2.01 Å, where As had 6 O at 1.82 to 1.90 Å, and lies 0.4 Å off the site. At a charge of 0, with one unpaired electron and 69% of the atoms' spin on four Cu, it has 6 O at 1.83 to 2.01 Å, where As had 6 O at 1.82 to 1.90 Å, and lies 0.3 Å off the site.", "By these energies the crystal can't form from O₂ at 1000 K and 1 bar (−1.10 eV for O), so, of the growths that its competing phases allow, the one that needs the least of that gas is taken, whether or not it is the best. These energies put the crystal 90 meV per atom above its competing phases of other formulas, so it is taken as level with them, which narrows the chemical potentials' range or fixes them.", "Where a closed shell's last filled and first empty orbitals lay close in energy and were at least partly localised, our DFT code relaxed it in r²SCAN+rVV10 both without spin and as a triplet. For the charge of −1, where they lay 0.06 eV apart, the triplet was then relaxed in VASP too, and there it lies 0.65 eV lower than the closed shell once the spread carriers have moved with the band edges (0.21 eV lower before), and so takes its place. No state with opposed spins and no net moment was sought.", "At a charge of 0 the defect can capture a hole from the valence-band top, which frees 1.37 eV. The atoms then move, and give 0.18 eV to phonons, so the emission peaks at 1.19 eV. Of that relaxation, 0.09 eV is the correction for the cell's size, mostly for the ions' polarisation beyond it. The motion and its forces are only those within the cell. By the forces that set off that motion, the phonons' mean energy is 66 meV. That makes the band 0.26 eV wide at half its height in the cold, and 0.28 eV at 300 K. The classical barrier to capture and the Huang–Rhys factor are too sensitive to the small forces that were left on the initial structure to be given. Any error in HSE06's gap passes into these energies. Stiff modes rule the phonons' mean energy, and far softer ones may rule the atoms' motion, so a Huang–Rhys factor made from that energy couldn't be trusted. This isn't the light of a transition within W's own d or f shells, which wasn't calculated. In our tests in GaN, this method's emission peaks were 0.15 to 0.9 eV too low.", "Where W has a partly filled d or f shell, its levels are less sure, since r²SCAN misplaces such a shell. At a charge of −1 the extra electrons spread widely from each of the search's usual starting structures that settled in PBEsol, whose conduction band lies too low. A DX centre isn't ruled out.", "This method gives each carrier all of its band edge's move from r²SCAN to HSE06, or none of it, though a carrier may really take a part. Carriers in a wide orbital are given all of it, which raises the calculated state by 0.4 eV at a charge of −1, and may be too much. So the energy at a charge of −1 turns on that, and isn't settled. That leaves the list of stable charges unsettled.", "These numbers aren't settled, and are only for information. The charges that came out stable are +1 and 0. With the Fermi level at the valence-band top, the formation energy came out at 3.50 eV at a charge of −1.", "With the Fermi level less than 0.04 eV above the valence-band top its energy is below zero, so it would form until it had pushed the Fermi level back. No growth is in equilibrium with so unstable a crystal. Its own atoms' chemical potentials are on average 0.09 eV higher than those that are used, and one element's may be many times that, which would shift the formation energies, but not the levels.", "The remaining notes are on the crystal's structure and ground state.", "Another structure of this formula, one built by analogy with a form of AuAsO₄, in space group C2/c, lies 16 meV per atom below the crystal."]}, "run_times": {"this_property": ["Our DFT code, r²SCAN single point, 2 runs (6 atoms): 6 s (144 k-points) and 8 s (675 k-points) on 4 vCPUs (AMD EPYC).", "Our DFT code, r²SCAN single point with band energies, 3 runs (6 atoms, 400 k-points): from 7 s (bands at 33 k-points) to 16 s (bands at 498 k-points) on 4 vCPUs (AMD EPYC), summing to 31 s.", "Our DFT code, HSE06 single point with band energies (6 atoms, 240 k-points, bands at 5 k-points): 69 s on 16 vCPUs (AMD EPYC).", "Our DFT code, r²SCAN single point with band energies (6 atoms, 288 k-points, bands at 4 k-points): 8 s on 4 vCPUs (AMD EPYC).", "Our DFT code, r²SCAN DFPT Γ-point phonons, permittivity and Born charges with their ground state (6 atoms, 400 k-points, further k-points of its own for the field's response): 18 s on 16 vCPUs (AMD EPYC).", "pydefect, finite-size charge corrections, 14 runs: 2 to 4 s each on 4 vCPUs (AMD EPYC), summing to 42 s.", "Our DFT code, r²SCAN+rVV10 relaxation of a supercell's atoms, to compare its spins, 2 runs (72 atoms, 1 k-point, 4 steps): 97 s and 3.3 min (spin-polarised) on 4 vCPUs (Intel Xeon).", "Our DFT code, r²SCAN+rVV10 single point, 4 runs (72 atoms, 1 k-point): from 13 s (charged cell) to 1.8 min (spin-polarised, charged cell) on 4 vCPUs (Intel Xeon), summing to 2.7 min.", "Our DFT code, r²SCAN+rVV10 single point with band energies (6 atoms, 288 k-points, bands at 4 k-points): 4 s on 4 vCPUs (Intel Xeon).", "Its runs, timed or not, include those on the perfect crystal, and any on an element, but not those behind its hull of competing phases."]}}